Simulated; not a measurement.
{"formula": "IrTe2", "space_group": "C2", "property": "electric field gradients and quadrupole couplings", "method": {"name": "r²SCAN+rVV10", "program": "dft", "known_error": "These runs use's own PAW data, which differ from the ground state's."}, "notes": ["The gradients are for atoms at rest. Vzz is the tensor's principal value of largest size. A coupling is the size of eQVzz/h, for the isotope's tabulated quadrupole moment Q (Stone, IAEA, INDC(NDS)-0833, 2021). A site's number counts its element's sites in the structure's order.", "Spin–orbit coupling is left out, which can move the gradients at and beside Ir and Te. In our tests it moved some heavy elements' by next to nothing, and Bi's in Bi₂Se₃ by over half.", "The remaining notes are on the crystal's structure and ground state.", "A real form can lie above another if it is made at high pressure or temperature. DFT can also misrank two forms, as r²SCAN puts rutile above anatase, and hcp Co above bcc."], "values": {"sites": {"Ir1": {"Vzz_1e21_V_per_m2": 10.1, "asymmetry": 0.41, "Vzz_axis": "at 63° to its shortest bond (to Te)", "isotope": "191Ir", "quadrupole_coupling_size_MHz": 200, "highest_NQR_line_MHz": 103}, "Ir2": {"Vzz_1e21_V_per_m2": 7.35, "asymmetry": 0.55, "Vzz_axis": "at 73° to its shortest bond (to Te)", "isotope": "191Ir", "quadrupole_coupling_size_MHz": 145, "highest_NQR_line_MHz": 76.1}, "Ir3": {"Vzz_1e21_V_per_m2": 9.65, "asymmetry": 0.4, "Vzz_axis": "at 63° to its shortest bond (to Te)", "isotope": "191Ir", "quadrupole_coupling_size_MHz": 190, "highest_NQR_line_MHz": 97.7}, "Ir4": {"Vzz_1e21_V_per_m2": -16.7, "asymmetry": 0.43, "Vzz_axis": "towards a neighbouring Te", "isotope": "191Ir", "quadrupole_coupling_size_MHz": 329, "highest_NQR_line_MHz": 169}, "Ir5": {"Vzz_1e21_V_per_m2": -16.3, "asymmetry": 0.34, "Vzz_axis": "towards a neighbouring Te", "isotope": "191Ir", "quadrupole_coupling_size_MHz": 321, "highest_NQR_line_MHz": 163}, "Te1": {"Vzz_1e21_V_per_m2": 4.33, "asymmetry": 0.74}, "Te2": {"Vzz_1e21_V_per_m2": 15.4, "asymmetry": 0.27}, "Te3": {"Vzz_1e21_V_per_m2": 25.3, "asymmetry": 0.13}, "Te4": {"Vzz_1e21_V_per_m2": 15.6, "asymmetry": 0.39}, "Te5": {"Vzz_1e21_V_per_m2": 18.2, "asymmetry": 0.11}, "Te6": {"Vzz_1e21_V_per_m2": -6.76, "asymmetry": 0.16}, "Te7": {"Vzz_1e21_V_per_m2": 25.0, "asymmetry": 0.18}, "Te8": {"Vzz_1e21_V_per_m2": 18.2, "asymmetry": 0.07}}}, "structure": {"cell": {"a": 12.864, "b": 3.981, "c": 22.843, "beta": 92.22}, "sites": [["Ir", "2a", 0, 0, 0], ["Ir", "2b", 0, 0.3433, 0.5], ["Ir", "4c", 0.1333, 0.8409, 0.3725], ["Ir", "4c", 0.1359, 0.5109, 0.8687], ["Ir", "4c", 0.2296, 0.8332, 0.7581], ["Te", "4c", 0.0017, 0.3422, 0.6156], ["Te", "4c", 0.0023, 0.0042, 0.1159], ["Te", "4c", 0.0961, 0.3423, 0.7578], ["Te", "4c", 0.1326, 0.84, 0.2574], ["Te", "4c", 0.1335, 0.499, 0.9863], ["Te", "4c", 0.1363, 0.8431, 0.4891], ["Te", "4c", 0.2309, 0.5021, 0.1313], ["Te", "4c", 0.2322, 0.8415, 0.6398]], "relaxed_in": "r²SCAN+rVV10", "starting_structure": "a measured one from the Crystallography Open Database"}, "ground_state": {"method": "r²SCAN+rVV10", "program": "dft", "energy_above_hull_meV_per_atom": 32, "magnetic_order": "none"}, "notes_on_the_results": {"notes": ["By Löwdin's projections in the DFT code, Ir1's d orbitals hold 8.14 electrons, and dxy + dx²−y² − (dxz + dyz)/2 − dz² is −0.05, with z along the axis of Vzz; Ir4's d orbitals hold 8.10 electrons, and dxy + dx²−y² − (dxz + dyz)/2 − dz² is −0.12, with z along the axis of Vzz; Ir5's d orbitals hold 8.09 electrons, and dxy + dx²−y² − (dxz + dyz)/2 − dz² is −0.12, with z along the axis of Vzz. These counts move charge from anions to cations, so they compare only between sites with like neighbours, and to about 0.03 electron. A positive imbalance makes Vzz more positive, but uneven p orbitals, which aren't counted, often outweigh it.", "The gradient at Ir1, Ir2, Ir3, Ir4 and Ir5 is less sure than the known error says.", "At Te1, Te2, Te3, Te4, Te5, Te6, Te7 and Te8, a coarser mesh of k-points may change the gradient by up to a quarter, or by 0.04 × 10²¹ V/m² where it is small.", "The remaining notes are on the crystal's structure and ground state.", "The crystal lies 32 meV per atom above another structure of this formula, one from the Materials Project in space group C2/m."]}, "run_times": {"this_property": ["r²SCAN+rVV10 single point with electric field gradients (24 atoms, 375 k-points): 83 s on 16 vCPUs (Intel Xeon).", "r²SCAN+rVV10 single point with electric field gradients on a coarser k-mesh as a check (24 atoms, 225 k-points): 1.8 min on 16 vCPUs (Intel Xeon).", "r²SCAN+rVV10 single point (24 atoms, 225 k-points): 4.2 min on 16 vCPUs (Intel Xeon).", "Together these used 2.0 vCPU-hours."]}}